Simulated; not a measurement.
{"formula": "Tm2Zn17", "space_group": "P6_3/mmc", "property": "relaxed structure and formation energy", "method": {"name": "r²SCAN", "program": "our DFT code", "known_error": "On compounds of trivalent lanthanides with 4f in the core in our tests, it missed measured volumes by 1.5% and five formation enthalpies by 0.1 eV per atom on average. Its competing phases and elements may have used any of our builds. Put on one zero, their energies agreed within 0.13 meV per atom in nine of ten, but about one magnetic run in fifty ended in another state."}, "notes": ["A learned potential took the relaxation's first steps, and DFT finished it. No distortion of lower symmetry was looked for, except any that an order of spins or orbitals brings, so the crystal may be unstable against one.", "The hull is built from a list of measured and predicted phases of these elements, in the same method. Most of those were relaxed by a learned potential and then loosely by DFT, which in a few left the potential's cell as it was.", "The states at the Fermi level are averaged over about 0.1 eV.", "A label such as Tm1 counts that element's sites, in the structure's order.", "The formation energy is relative to hcp Tm (taken without spin, though weak 5d moments would lower that metal by about 25 meV per atom in r²SCAN with 4f frozen) and hcp Zn.", "Tm is calculated as trivalent, with its 4f electrons held in the core, so their moment and levels are left out. Its PAW file is pslibrary's, regenerated with an added f projector that was set by agreement with VASP.", "Holding 4f in the core leaves false steps in formation energy from one lanthanide to the next. The energy above the hull mostly cancels these steps. A frozen 4f shell overstates the lanthanides' contraction."], "values": {"formation_energy_eV_per_atom": -0.262, "energy_above_hull_meV_per_atom": 0, "band_gap_eV": 0.0, "states_at_fermi_level_per_eV_per_atom": 0.24, "unenhanced_sommerfeld_coefficient_mJ_per_K2_per_mol_of_atoms": 0.56, "density_g_per_cm3": 8.32, "volume_Å3_per_atom": 15.23, "magnetic_order_without_4f_moments": "none", "dimensions_of_bonding": 3, "is_polar": false, "nearest_neighbours_Å": {"Zn–Zn": 2.5, "Tm–Zn": 3.01}, "neighbours": {"Tm1": "18 Zn (6 at 3.08, 6 at 3.16 and 6 at 3.40 Å)", "Tm2": "20 Zn at 3.01 to 3.33 Å", "Zn1": "13 Zn at 2.57 to 2.92 Å and 1 Tm at 3.01 Å", "Zn2": "10 Zn (4 at 2.55, 4 at 2.59 and 2 at 2.69 Å) and 2 Tm at 3.33 Å [icosahedron]", "Zn3": "10 Zn at 2.55 to 2.92 Å and 2 Tm at 3.08 and 3.13 Å", "Zn4": "9 Zn at 2.50 to 2.81 Å and 3 Tm (1 at 3.16, 1 at 3.28 and 1 at 3.40 Å) [distorted icosahedron]"}, "lowest_mixture_of_other_formulas": [{"formula": "TmZn12", "space_group": "I4/mmm", "share_of_atoms": 0.684, "formation_energy_eV_per_atom": -0.2, "structure_is_from": "the Materials Project"}, {"formula": "TmZn5", "space_group": "P6/mmm", "share_of_atoms": 0.316, "formation_energy_eV_per_atom": -0.321, "structure_is_by_analogy": true}], "energy_above_that_mixture_meV_per_atom": -24}, "measured": ["Measured on Tm2Zn17 (R-3m): volume 15.91 Å³/atom (diffraction)."], "structure": {"cell": {"a": 8.813, "c": 8.602}, "sites": [["Tm", "2b", 0, 0, 0.25], ["Tm", "2c", "1/3", "2/3", 0.25], ["Zn", "4f", "1/3", "2/3", 0.6005], ["Zn", "6g", 0.5, 0, 0], ["Zn", "12j", 0.3666, 0.0376, 0.25], ["Zn", "12k", 0.162, 0.324, 0.0205]], "relaxed_in": "r²SCAN", "before_relaxation": {"source": "a calculated one from the Materials Project", "space_group": "P6_3/mmc", "cell": {"a": 9.009, "c": 8.691}, "sites": [["Tm", "2b", 0, 0, 0.25], ["Tm", "2c", "1/3", "2/3", 0.25], ["Zn", "4f", "1/3", "2/3", 0.597], ["Zn", "6g", 0.5, 0, 0], ["Zn", "12j", 0.3604, 0.031, 0.25], ["Zn", "12k", 0.1615, 0.323, 0.0168]]}}, "notes_on_the_results": {"notes": ["Another structure of this formula, a measured one (COD 1522906) in space group R-3m, lies 2 meV per atom below the crystal, which counts as a tie, and has nearly the same volume.", "The relaxed crystal is itself among the listed phases, one from the Materials Project, and the Materials Project or the COD lists a sample in its space group.", "No lower state came from starting with parallel spins."]}, "run_times": {"relaxation_and_ground_state": ["The learned potential PET-OMat, first guess at the structure, which DFT may not use (38 atoms): 10 s on 4 vCPUs (Intel Xeon).", "Our DFT code, r²SCAN single point, 2 runs (38 atoms): 35 s (4×4×4 k-mesh, light settings) and 62 s (3×3×3 k-mesh, spin-polarised) on 4 vCPUs (Intel Xeon).", "Our DFT code, r²SCAN single point, 3 runs (38 atoms): from 9 s to 22 s (both of those: 4×4×4 k-mesh, spin-polarised, light settings) on 16 vCPUs, summing to 45 s.", "Our DFT code, r²SCAN relaxation (38 atoms, 5×5×5 k-mesh, 5 steps): 43 s on 16 vCPUs (Intel Xeon).", "Our DFT code, r²SCAN single point with band energies (38 atoms, 5×5×5 k-mesh, bands at 58 k-points): 48 s on 16 vCPUs (Intel Xeon).", "Together these used 43 vCPU-minutes."]}}